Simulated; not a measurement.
{"material": "amorphous In₇Se₆₉Te₂₄", "nominal_atomic_percent": {"In": 7.0, "Se": 69.0, "Te": 24.0}, "how_its_cells_were_made": "A learned potential (a NEP) cooled 6 melts of about 100 atoms (starting temperature 1200 K) at 0.7 K/ps, under 0.3 GPa, and another, PET-MAD, annealed them. VASP, in r²SCAN+rVV10 without spin, then relaxed each glass's atoms and volume at 0 K. The melts were cooled under a load, which was chosen to bring six trial glasses near their measured densities. So fast a quench leaves more disorder than a real glass has, and the composition may really crystallise or unmix.", "cell": "Number 2 of 5. One cell's values scatter about the glass's.", "atoms_in_the_cell": {"In": 8, "Se": 70, "Te": 24}, "structure": {"method": "A learned potential's quench, last relaxed in r²SCAN+rVV10 by our DFT code.", "cubic_cell_side_angstrom": 14.797, "positions_angstrom": {"In": [[11.4, 13.11, 7.69], [9.1, 1.54, 8.31], [8.45, 5.41, 9.07], [6.22, 2.84, 10.1], [7.52, 6.93, 5.45], [5.02, 4.96, 3.04], [6.07, 3.84, 6.59], [8.97, 12.77, 10.63]], "Se": [[12.01, 3.93, 9.54], [10.02, 10.76, 9.01], [10.71, 9.93, 13.89], [7.26, 1.52, 13.49], [7.18, 14.24, 3.72], [2.34, 2.16, 0.08], [12.29, 1.96, 12.66], [4.71, 12.46, 5.11], [13.21, 8.86, 12.53], [6.23, 2.91, 4.06], [10.0, 12.42, 1.96], [6.67, 8.36, 7.61], [11.14, 6.12, 9.32], [0.05, 6.65, 11.01], [0.13, 0.66, 9.68], [8.61, 4.78, 6.48], [14.09, 3.42, 0.81], [8.55, 0.58, 0.37], [10.65, 14.68, 9.62], [2.72, 5.32, 0.18], [14.5, 10.18, 3.73], [14.75, 14.23, 4.16], [2.4, 4.49, 2.62], [3.76, 0.57, 11.6], [2.97, 8.6, 2.41], [12.26, 0.68, 6.32], [2.41, 11.82, 8.06], [7.42, 6.63, 2.81], [0.06, 8.29, 6.94], [9.71, 8.54, 5.32], [6.09, 10.79, 2.29], [6.88, 13.89, 1.38], [12.41, 14.16, 4.25], [2.03, 10.32, 11.97], [1.44, 7.66, 14.62], [4.39, 10.78, 8.7], [10.36, 13.16, 12.9], [9.81, 7.82, 14.4], [4.73, 6.04, 5.48], [2.91, 6.9, 8.79], [13.67, 11.87, 7.74], [1.94, 13.14, 14.39], [12.92, 10.02, 2.01], [6.63, 9.48, 0.41], [14.0, 3.97, 8.32], [9.71, 12.72, 5.75], [7.03, 13.08, 8.74], [11.33, 7.04, 6.04], [11.14, 6.68, 2.28], [0.61, 0.28, 7.44], [1.71, 10.6, 2.51], [3.14, 3.07, 7.32], [2.9, 0.75, 7.03], [12.54, 6.23, 4.07], [14.21, 6.99, 0.79], [13.61, 5.18, 14.18], [8.85, 3.18, 10.45], [7.38, 10.96, 11.92], [0.5, 1.54, 3.23], [4.44, 2.82, 11.97], [10.64, 2.86, 14.16], [12.27, 12.28, 1.52], [14.65, 3.05, 4.95], [10.43, 2.15, 6.13], [8.31, 7.47, 10.94], [7.09, 14.78, 11.67], [4.88, 6.09, 0.63], [6.49, 1.47, 7.87], [5.75, 5.17, 8.99], [2.57, 11.78, 5.63]], "Te": [[5.54, 12.61, 12.61], [13.11, 10.26, 10.27], [4.37, 10.12, 13.88], [11.76, 2.58, 1.6], [4.57, 0.91, 0.6], [12.66, 9.54, 6.74], [6.61, 6.54, 12.79], [13.35, 0.11, 14.05], [0.86, 8.66, 9.42], [5.04, 9.05, 3.83], [8.17, 11.4, 7.29], [0.31, 10.1, 13.82], [2.99, 13.83, 1.8], [4.96, 0.35, 4.55], [0.95, 13.25, 10.83], [1.52, 0.69, 12.96], [10.54, 6.77, 12.07], [13.21, 12.82, 12.08], [1.01, 4.53, 10.08], [8.82, 11.67, 14.36], [9.29, 4.88, 2.38], [1.97, 4.44, 5.31], [4.17, 8.58, 7.27], [4.46, 8.0, 12.0]]}}, "density": {"method": "The volume that VASP's r²SCAN+rVV10 gave after the learned potential's quench.", "known_error": "It was about 4% under the measured density in 32 chalcogenide glasses and films.", "g_per_cm3": 4.87}, "thermal_conductivity": {"method": "Calculated by the harmonic theory of Allen and Feldman, in r²SCAN+rVV10 without spin, by our plane-wave PAW DFT code. That relaxed the cell's atoms again at its volume, to 0.003 eV/Å, and found its force constants by perturbation theory, at 300 eV and Γ. They were interpolated to 4×4×4 wavevectors, with the long-ranged forces of the Born charges. A mode's diffusivity sums its couplings to the others by the heat flux, and we gave that sum's delta function a Gaussian's standard deviation of 0.32 meV, which is four spacings of the lower half of the modes. The modes have Bose–Einstein statistics, and the structure is frozen at every temperature. Anharmonicity, the long free paths of sound waves, any electrons' heat and a film's interfaces are left out.", "known_error": "It usually reads low, and it failed its check on changes. For about 35 chalcogenide glasses and films at room temperature, it gave a median of about 0.75 of the measured value, and 0.6 to 1.15 for eight in ten. Most bulk selenides read about 0.7, as did Ge₂Sb₂Te₅, the best-measured film, while one laboratory's films and two Te-rich glasses mostly read high. It followed the changes among bulk Ge–Ga–Se glasses, but among like tellurides it did worse than assuming none. Other temperatures are unchecked, and many such glasses soften or crystallise below 600 K.", "at_300_k_w_per_m_k": 0.143, "along_x_y_and_z_at_300_k_w_per_m_k": [0.153, 0.136, 0.142], "by_temperature_w_per_m_k": {"100 K": 0.132, "150 K": 0.139, "200 K": 0.141, "250 K": 0.143, "300 K": 0.143, "400 K": 0.144, "500 K": 0.144, "600 K": 0.145}}, "dielectric_response": {"method": "Perturbation theory in r²SCAN+rVV10 by our DFT code, on one shifted k-point, with the ions' part from the harmonic modes at Γ. One soft mode can dominate that part in a cell.", "known_error": "These weren't checked against measurements, and defect levels in a quenched cell's gap can inflate them. In 99 chalcogenide cells the electronic constant was a median 6% above that of a method in VASP, and the static one 9%. In this cell, the program warned that the k-points may be too few for this response.", "electronic_dielectric_constant": 10.8, "static_dielectric_constant": 20.5, "mean_born_charges_e": {"In": 3.35, "Se": -0.81, "Te": 1.26}}, "notes_on_the_results": {"remarks": ["One melt gave no relaxation. The relaxation stalled."]}, "run_times": ["r²SCAN+rVV10 relaxation, perturbation theory with a field and Allen–Feldman sums in our DFT code (102 atoms): 3,374 s on 16 vCPUs (AMD EPYC)."]}